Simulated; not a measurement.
{"formula": "HgO", "space_group": "I4/mmm", "property": "relaxed structure and formation energy", "method": {"name": "r²SCAN", "program": "our DFT code", "known_error": "On oxides and halides in our tests, it missed measured formation enthalpies by 0.07 eV per atom and volumes by 1% on average."}, "notes": ["A learned potential took the relaxation's first steps, and DFT finished it. No distortion of lower symmetry was looked for, except any that an order of spins or orbitals brings, so the crystal may be unstable against one.", "The values with spin–orbit coupling rest on a further run, with no atom moved. All the others leave it out. In our tests on six compounds, our DFT code and VASP differed by 0.01 eV per atom on average in the coupling's effect on the formation energy.", "The hull is built from a list of measured and predicted phases of these elements, in the same method. Most of those were relaxed by a learned potential and then loosely by DFT, which in a few left the potential's cell as it was.", "The states at the Fermi level are averaged over about 0.1 eV.", "The formation energy is relative to solid Hg and O₂ molecules."], "structure": {"cell": {"a": 3.392, "c": 4.985}, "sites": [["Hg", "2a", 0, 0, 0], ["O", "2b", 0, 0, 0.5]], "relaxed_in": "r²SCAN", "before_relaxation": {"source": "a calculated one from the Open Quantum Materials Database", "space_group": "I4/mmm", "cell": {"a": 3.412, "c": 5.039}, "sites": [["Hg", "2a", 0, 0, 0], ["O", "2b", 0, 0, 0.5]]}}, "values": {"formation_energy_eV_per_atom": -0.24, "energy_above_hull_meV_per_atom": 163, "cohesive_energy_eV_per_atom": 1.89, "band_gap_eV": 0.0, "states_at_fermi_level_per_eV_per_atom": 0.22, "unenhanced_sommerfeld_coefficient_mJ_per_K2_per_mol_of_atoms": 0.52, "density_g_per_cm3": 12.54, "volume_Å3_per_atom": 14.34, "magnetic_order": "none", "formation_energy_with_spin_orbit_eV_per_atom": -0.223, "band_gap_with_spin_orbit_eV": 0.0, "states_at_fermi_level_with_spin_orbit_per_eV_per_atom": 0.23, "dimensions_of_bonding": 3, "is_polar": false, "nearest_neighbours_Å": {"Hg–O": 2.4}, "neighbours": {"Hg": "6 O (4 at 2.40 and 2 at 2.49 Å) [HgO₆ octahedron]", "O": "6 Hg (4 at 2.40 and 2 at 2.49 Å)"}, "shortest_distances_of_other_pairs_Å": {"Hg–Hg": 3.39}, "lowest_mixture_of_other_formulas": [{"formula": "O2", "space_group": "C2/m", "share_of_atoms": 0.5, "formation_energy_eV_per_atom": -0.028, "structure_is_from": "the Materials Project"}, {"formula": "Hg", "share_of_atoms": 0.5}], "energy_above_that_mixture_meV_per_atom": -226}, "measured": ["Measured on HgO (Pnma): band gap 2.2 eV (at an unstated temperature).", "Measured on HgO (Pnma): band gap 2.19 eV (powder, photoconductivity).", "Measured on HgO (Pnma): band gap 2.19 eV (photoconductivity).", "Measured on HgO (Pnma): cohesive energy 400 kJ/mol (heats of formation).", "Measured on HgO (Pnma): cohesive energy 401.32 kJ/mol (298 K).", "Measured on HgO (Pnma): cohesive energy 401.32 kJ/mol (enthalpy of atomisation at 298.15 K).", "Measured on HgO (Pnma): density 11.14 g/cm³ (298 K).", "Measured on HgO (montroydite, orthorhombic, Pnma): density 11.14 g/cm³.", "Measured on HgO (montroydite (red, orthorhombic), Pnma): formation enthalpy -90.83 kJ/mol, or -0.4707 eV/atom (298.15 K).", "Measured on HgO (yellow, Pnma): formation enthalpy -90.46 kJ/mol (298 K).", "Measured on HgO (hexagonal): formation enthalpy -21.4 kcal/mol (red form).", "Measured on HgO (Imm2): volume 16.13 Å³/atom (diffraction)."], "notes_on_the_results": {"notes": ["The crystal lies 163 meV per atom above another structure of this formula, a measured one (COD 9012530) in space group Pnma. That structure has a formation energy of −0.403 eV per atom and 16.7 Å³ per atom, and is listed with 8 atoms in its primitive cell. On its own mesh of k-points, that structure's gap is 1.7 eV in r²SCAN.", "No lower state came from starting with parallel spins."]}, "run_times": {"relaxation_and_ground_state": ["Our DFT code, r²SCAN single point, 4 runs (2 atoms): from 1 s (576 k-points, light settings) to 5 s (7×7×7 k-mesh, spin-polarised) on 4 vCPUs, summing to 12 s.", "Our DFT code, r²SCAN relaxation, 2 runs (2 atoms): 15 s (20×20×20 k-mesh, 5 steps) and 36 s (15×15×15 k-mesh, 8 steps) on 4 vCPUs.", "Our DFT code, r²SCAN single point with band energies (2 atoms, 12×12×12 k-mesh, bands at 569 k-points): 6 s on 4 vCPUs (AMD EPYC).", "Our DFT code, r²SCAN single point with density of states (2 atoms, 17×17×17 k-mesh): 4 s on 4 vCPUs (Intel Xeon 6975P-C).", "Our DFT code, r²SCAN+SOC single point with density of states (2 atoms, 17×17×17 k-mesh): 74 s on 4 vCPUs (AMD EPYC 7R43).", "Together these used 9.8 vCPU-minutes."]}}